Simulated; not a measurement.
{"formula": "NbPtBe", "space_group": "Pnma", "property": "a calculation that gave no result", "of": {"calculation": "a search for hops corrected by DFT", "settings": {"ion": "Be", "by": "interstitial", "directions": 3}}, "method": {"name": "a search for hops corrected by DFT, for the crystal as relaxed in r²SCAN", "program": "UPET 0.3.1, and the DFT code"}, "structure": {"cell": {"a": 6.385, "b": 3.55, "c": 7.197}, "sites": [["Nb", "4c", 0.0205, 0.25, 0.1681], ["Pt", "4c", 0.1508, 0.25, 0.5685], ["Be", "4c", 0.2758, 0.25, 0.8736]], "relaxed_in": "r²SCAN", "starting_structure": "a calculated one from the Open Quantum Materials Database"}, "ground_state": {"method": "r²SCAN", "program": "dft", "energy_above_hull_meV_per_atom": 0, "magnetic_order": "none"}, "notes_on_the_results": {"notes": ["No barrier is given for interstitial Be in all three directions, since one candidate hop was only screened, and not followed to its saddle, and the learned potential errs too much for this defect to be sure that this hop isn't the lowest. The search ran in the learned potential PET-MAD, in a supercell of 48 atoms that repeats every 9.5 Å, with the crystal's lattice held. The interstitial is neutral, since the crystal is a metal. As the potential relaxes it in this supercell, without DFT, the interstitial can rest in several forms. Form A is at (0.03, 0.75, 0.16), with 2 Be at 1.99 to 2.07 Å, 2 Pt at 2.14 to 2.24 Å and 3 Nb at 2.19 to 2.40 Å. Form B, which is 0.27 eV higher, is at (0.37, 0.25, 0.11), with 1 Be at 1.95 Å and 3 Pt at 2.02 to 2.24 Å. In r²SCAN, form A is the lowest, and form B is 0.19 eV higher. Energies are counted from the interstitial's lowest form, and the potential's values, in the same supercell, are in brackets. Those, and the lengths of the hops, come from structures that the potential relaxed and DFT didn't. The interstitial's hops calculated in r²SCAN are one from form A to form B, in which 2 atoms move together, by 2.00 and 1.80 Å, with its saddle at 0.82 eV (0.91); one from form A to form A, in which 2 atoms move together, by 2.00 and 1.95 Å, at 0.85 eV (0.73); one from form A to form B, in which 2 atoms move together, by 1.95 and 1.80 Å, at 1.37 eV (1.22); one from form B to form B, of 2.94 Å, at 1.48 eV (1.53); one from form B to form B, in which 2 atoms move together, by 2.74 and 1.80 Å, at 1.60 eV (1.68); one from form A to form B, of 2.64 Å, at 1.69 eV (1.61); one from form A to form B, of 2.81 Å, at 1.94 eV (1.84); one from form A to form A, of 2.90 Å, at 2.04 eV (1.86). The potential's own energies, on structures that it relaxed and DFT didn't, give 1.53 eV in this supercell. Taken as they stand, DFT's give a path in all three directions at 1.48 eV. That figure fails a check, so it may be far off, and doesn't count as a value. The potential's own figures are also in doubt, since the top of a hop that may decide the barrier changes from 1.61 to 0.35 eV between supercells of 48 and 288 atoms. So large a fall of the potential's barrier probably isn't an effect of the cell's size. In 16 of 18 such falls that we tested, the saddle had slid off as it was relaxed again in the larger cell. Within one search, any second potential only recalculates the energies, with no atom moved, and its figures aren't given here."]}, "run_times": {"this_calculation": ["The learned potential PET-MAD, relaxations and nudged elastic bands for an interstitial's hops (49 atoms, at least 9 paths, minima and saddles relaxed again with 289 atoms): 19 min on 16 vCPUs (AMD EPYC).", "The learned potential PET-MAD, finite-difference Hessian to precondition DFT's steps, 10 runs (49 atoms): 30 to 46 s each on 4 vCPUs, summing to 5.5 min.", "r²SCAN single point, 35 runs (49 atoms, 105 k-points): 56 s to 5.6 min each on 16 vCPUs, summing to 76 min.", "Together these used 26 vCPU-hours."]}}